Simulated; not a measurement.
{"formula": "Zn2SnSiP4", "space_group": "I-4", "property": "surface energy and band edges", "of": {"face": "(0 0 1)", "terminations": ["2 P, with ZnSi at 1.27 Å beneath it as cut", "ZnSn, with 2 P at 1.45 Å beneath it as cut"]}, "method": {"name": "r²SCAN on a slab", "program": "dft"}, "notes": ["The cut breaks 6.6 Sn–P (2.51 Å) and 6.6 Zn–P (2.36 Å) bonds per nm², for the two new faces together.", "The slab's two sides differ, so its energy and stress are their means, and any pair of numbers is in the order of the terminations.", "The slab is bare and stoichiometric. A learned potential (PET-OMat) chose its cut.", "The values leave out spin–orbit coupling.", "The remaining notes are on the crystal's structure and ground state.", "The gap in r²SCAN is typically 20 to 30% too narrow, by our tests."], "caution": "Some of these results are doubtful; see the notes after them.", "structure": {"cell": {"a": 5.512, "c": 10.9}, "sites": [["Zn", "2a", 0, 0, 0], ["Zn", "2c", 0, 0.5, 0.25], ["Sn", "2b", 0, 0, 0.5], ["Si", "2d", 0, 0.5, 0.75], ["P", "8g", 0.2284, 0.2482, 0.8667]], "relaxed_in": "r²SCAN", "starting_structure": "a calculated one from the Open Quantum Materials Database", "slab": {"atoms": 32, "thickness_A": 21.8, "surface_cell": {"a": 5.51, "b": 5.51, "gamma": 90.0}}}, "values": {"mean_surface_energy_J_per_m2": null, "ionisation_energy_eV": null, "electron_affinity_eV": null}, "ground_state": {"method": "r²SCAN", "program": "dft", "energy_above_hull_meV_per_atom": 9, "magnetic_order": "none"}, "notes_on_the_results": {"notes": ["As cut, the slab has an electric field inside, from a polar cut or from charge that passes between its sides, and it wasn't relaxed. Another termination of this face needn't have one. Such a field tilts a slab's levels, and makes its energy depend on its thickness. So its figures are unreliable, and none is given as a value."], "on_the_method": {"known_error": "None applies, since it gives no value."}}, "run_times": {"this_property": ["The learned potential PET-OMat, first guess at the structure, which DFT may not use (8 atoms): 10 s on 4 vCPUs (Intel Xeon).", "The learned potential PET-OMat, screening and relaxations of candidate slabs, 3 runs (at most 128 atoms): from 62 s (1 face) to 3.4 min (14 faces) on 16 vCPUs, summing to 5.9 min.", "r²SCAN single point, 24 runs: from 14 s (32 atoms, 16 k-points, cell with vacuum) to 5.1 min (80 atoms, 50 k-points, cell with vacuum) on 16 vCPUs (AMD EPYC), summing to 28 min.", "r²SCAN single point, 9 runs: from 8 s (8 atoms, 63 k-points) to 5.0 min (16 atoms, 700 k-points) on 4 vCPUs, summing to 7.2 min.", "r²SCAN relaxation in a fixed cell (24 atoms, 9 k-points, cell with vacuum, 5 steps): 36 s on 4 vCPUs (AMD EPYC 9R45).", "r²SCAN relaxation in a fixed cell, 11 runs (cell with vacuum): from 22 s (24 atoms, 9 k-points, 7 steps) to 4.7 min (80 atoms, 21 k-points, 7 steps) on 16 vCPUs (AMD EPYC), summing to 15 min.", "r²SCAN single point with band energies, 3 runs (cell with vacuum): from 45 s (40 atoms, 9 k-points, bands at 20 k-points) to 2.3 min (64 atoms, 18 k-points, bands at 22 k-points) on 16 vCPUs (AMD EPYC), summing to 4.6 min.", "r²SCAN single point with band energies, 2 runs (8 atoms, bands at 1 k-point): 5 s (4×4×4 k-mesh) and 6 s (5×5×5 k-mesh) on 4 vCPUs (AMD EPYC).", "HSE06 single point with band energies (8 atoms, 5×5×5 k-mesh, bands at 6 k-points): 31 s on 16 vCPUs (Intel Xeon).", "HSE06 single point, 5 runs (cell with vacuum): from 2.1 min (24 atoms, 4 k-points) to 54 min (48 atoms, 8 k-points) on 16 vCPUs (AMD EPYC), summing to 1.8 h.", "Together these used 44 vCPU-hours.", "These runs were for 6 cuts of its faces together."]}}